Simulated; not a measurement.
{"formula": "BaZr4(PO4)6", "space_group": "R-3", "property": "elastic stiffness", "method": {"name": "r²SCAN, from the stresses under strains of about 1% with the atoms relaxed, at 0 K", "program": "dft", "known_error": "In our tests of r²SCAN on semiconductors and insulators without moments, the bulk modulus was typically 6% from the measured one (167 crystals), and the shear modulus 4%, mostly too high (57)."}, "notes": ["The constants are the independent ones, in Voigt's notation, with x along a and y in the plane of a and b.", "The first three moduli are a polycrystal's, as Hill's means of Reuss's and Voigt's bounds, and they give the sound speeds and the Debye temperature. The hydrostatic bulk modulus is a single crystal's, in the limit of zero pressure. The minimum conductivity is Cahill's estimate of what vibrations alone would carry in the same solid fully disordered, at high temperature, and isn't the crystal's.", "An elastically stable crystal can still have unstable vibrations.", "The remaining notes are on the crystal's structure and ground state.", "The gap in r²SCAN is typically 20 to 30% too narrow, by our tests."], "structure": {"cell": {"a": 8.673, "c": 24.121}, "sites": [["Ba", "3a", 0, 0, 0], ["Zr", "6c", 0, 0, 0.1509], ["Zr", "6c", 0, 0, 0.3522], ["P", "18f", 0.0049, 0.2885, 0.7483], ["O", "18f", -0.0201, 0.1818, 0.8013], ["O", "18f", -0.0047, 0.8129, 0.9073], ["O", "18f", 0.0733, 0.223, 0.7002], ["O", "18f", 0.0573, 0.2194, 0.3989]], "relaxed_in": "r²SCAN", "starting_structure": "a measured one from the Crystallography Open Database"}, "values": {"bulk_modulus_GPa": 60.6, "shear_modulus_GPa": 45.9, "young_modulus_GPa": 110, "poisson_ratio": 0.2, "elastically_stable": true, "elastic_constants_GPa": {"C11": 97.1, "C12": 13.4, "C13": 54.3, "C33": 154, "C44": 66.0, "C14": -13.5, "C15": -2.6}, "density_g_per_cm3": 3.4, "hydrostatic_bulk_modulus_GPa": 55.3, "bulk_modulus_bounds_GPa": [55.3, 65.9], "shear_modulus_bounds_GPa": [42.0, 49.9], "universal_anisotropy_index": 1.1, "bulk_over_shear_modulus": 1.32, "young_moduli_along_x_y_z_GPa": [75.0, 75.0, 101], "linear_compressibilities_along_x_y_z_per_TPa": [8.97, 8.97, 0.17], "longitudinal_sound_speed_km_per_s": 5.99, "transverse_sound_speed_km_per_s": 3.68, "mean_sound_speed_km_per_s": 4.06, "debye_temperature_K": 490, "minimum_lattice_thermal_conductivity_W_per_m_K": 1.2}, "ground_state": {"method": "r²SCAN", "program": "dft", "energy_above_hull_meV_per_atom": 0, "magnetic_order": "none"}, "run_times": {"this_property": ["r²SCAN relaxation in a fixed cell for the elastic constants, 5 runs (35 atoms, 50 k-points): from 16 s (3 steps) to 45 s (5 steps) on 16 vCPUs (AMD EPYC), summing to 3.2 min."]}}